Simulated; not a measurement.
{"formula": "Cs2NpBr6", "space_group": "Fm-3m", "property": "relaxed structure and formation energy", "method": {"name": "r²SCAN+U (U = 1 eV on Np)", "program": "dft", "known_error": "On 18 oxides and halides of Np and Pu in our tests, each left out of the fit of its elements' energies, it missed measured formation enthalpies by 0.04 eV per atom on average, but, partly against estimated enthalpies, it put some halides 0.05 to 0.27 too low."}, "notes": ["One compound that might be among its lowest competing phases, CsNp₂Br₇ (structure by analogy, space group Pnma, with 40 atoms in its primitive cell), went uncalculated, so the energy above the hull may be too low.", "The values with spin–orbit coupling rest on a further run, with no atom moved and the spins started along c. All the others leave it out.", "The hull is built from a list of measured and predicted phases of these elements, in the same method. Most of those were relaxed by a learned potential and then loosely by DFT, which in a few left the potential's cell as it was.", "The energies of the metals with a U, and of O₂, F₂ and Cl₂, each have a shift that is fitted to measured formation enthalpies.", "In our tests on halides, partly against estimated enthalpies, the method favoured trivalent Np too much, by up to 0.25 eV per atom, which bears on the energy above the hull.", "The formation energy is relative to bcc Cs, Np's fitted energy and solid Br₂.", "The moments on neptunium are the spins alone, without the orbital moment, which opposes the spin and is usually as large or larger. The real moments on neptunium, and their order, may be quite different, or they may vanish.", "Neptunium has no stable isotope, so this crystal is radioactive.", "Its gap is called direct or indirect in the zone of the magnetic cell, which is twice as large as the crystal's primitive cell and folds its bands.", "The formation energy isn't corrected for spin–orbit coupling.", "In our tests on NpO₂ and PuO₂, the gap in r²SCAN+U was 0.9 to 1.4 eV too narrow (against the measured gaps in McCleskey et al., J. Appl. Phys. 113, 013515, 2013).", "With spin–orbit coupling a gap in r²SCAN+U is usually too narrow, so it needn't be nearer the real one than the gap without.", "r²SCAN+U can choose the wrong magnetic order, or give one to a crystal that really has none."], "caution": "Some of these results are doubtful; see the notes after them.", "structure": {"cell": {"a": 11.193}, "sites": [["Cs", "8c", 0.25, 0.25, 0.25], ["Np", "4a", 0, 0, 0], ["Br", "24e", 0.2473, 0, 0]], "relaxed_in": "r²SCAN+U (U = 1 eV on Np)", "before_relaxation": {"source": "a calculated one from the Materials Project", "space_group": "I4/mmm", "cell": {"a": 7.85, "c": 11.324}, "sites": [["Cs", "4d", 0, 0.5, 0.25], ["Np", "2a", 0, 0, 0], ["Br", "4e", 0, 0, 0.2465], ["Br", "8h", 0.2472, 0.2472, 0]]}}, "values": {"formation_energy_eV_per_atom": -1.923, "energy_above_hull_meV_per_atom": 0, "band_gap_eV": 2.24, "gap_is_direct": true, "least_direct_gap_eV": 2.24, "density_g_per_cm3": 4.65, "volume_Å3_per_atom": 38.96, "magnetic_order": "antiferromagnetic", "kind_of_order_is_decided_in_this_method": true, "net_moment_μB_per_formula_unit": 0.0, "band_gap_with_spin_orbit_eV": 2.05, "dimensions_of_bonding": 3, "is_polar": false, "nearest_neighbours_Å": {"Np–Br": 2.77, "Cs–Br": 3.96}, "neighbours": {"Cs": "12 Br at 3.96 Å [CsBr₁₂ cuboctahedron]", "Np": "6 Br at 2.77 Å [NpBr₆ octahedron]", "Br": "1 Np at 2.77 Å and 4 Cs at 3.96 Å"}, "lowest_mixture_of_other_formulas": [{"formula": "Cs2NpBr5", "space_group": "Pnma", "share_of_atoms": 0.667, "formation_energy_eV_per_atom": -2.06, "structure_is_by_analogy": true}, {"formula": "CsBr3", "space_group": "Pnma", "share_of_atoms": 0.222, "formation_energy_eV_per_atom": -1.103, "structure_is_from": "the Materials Project"}, {"formula": "NpBr3", "space_group": "P6_3/m", "share_of_atoms": 0.111, "formation_energy_eV_per_atom": -1.975, "structure_is_by_analogy": true}], "energy_above_that_mixture_meV_per_atom": -85}, "measured": ["Measured at an unlisted temperature: a = 11.082 Å (Magette and Fuger, Inorganic and Nuclear Chemistry Letters 13, 529, 1977; COD 4344507). The relaxed volume is 3.0% larger. Only the cell is compared, since that entry's coordinates are uncertain.", "Measured: formation enthalpy -1682.3 kJ/mol (298.15 K)."], "notes_on_the_results": {"notes": ["DFT reaches this structure both by itself and after a learned potential has taken the relaxation's first steps. No distortion of lower symmetry was looked for, except any that an order of spins or orbitals brings, so the crystal may be unstable against one.", "The crystal's relaxation began in space group I4/mmm with 9 atoms in the primitive cell, and ended within 0.03 Å of the higher symmetry of space group Fm-3m.", "Another structure of this formula, one from the Materials Project in space group I4/mmm, is level with the crystal, and has nearly the same volume.", "The relaxed crystal is itself among the listed phases, and the Materials Project or the COD lists a sample in its space group.", "The spins lie 7.9 Å or more apart and hardly couple, so they would be paramagnetic at all but the lowest temperatures.", "Occupations of the f shells' natural orbitals, out of 1 for each spin, with U = 1 eV on Np: Np, majority 1.00 × 3, 0.16 × 3, 0.00 and minority 0.10 × 3, 0.03 × 3, 0.00. These 5f orbitals are found without spin–orbit coupling, which would mix them, so the real states are combinations of them.", "The electrons with a U may settle in several states, and this is the lowest that a search found in this cell."]}, "run_times": {"relaxation_and_ground_state": ["r²SCAN+U single point, 11 runs: from 8 s (9 atoms, 3×3×3 k-mesh, light settings) to 46 s (18 atoms, 16 k-points, spin-polarised, light settings) on 4 vCPUs (AMD EPYC), summing to 3.4 min.", "r²SCAN+U search for the lowest filling of the orbitals, 3 runs (spin-polarised, light settings): from 6 s to 58 s (both of those: 9 atoms, 2×2×2 k-mesh) on 4 vCPUs (AMD EPYC), summing to 83 s.", "r²SCAN+U relaxation, 2 runs (9 atoms, spin-polarised): 36 s (16 k-points, 4 steps) and 1.8 min (3×3×3 k-mesh, 11 steps) on 4 vCPUs (AMD EPYC).", "r²SCAN+U relaxation, 4 runs (spin-polarised): from 18 s (9 atoms, 128 k-points, 2 steps) to 63 s (18 atoms, 18 k-points, 7 steps) on 16 vCPUs (AMD EPYC), summing to 2.6 min.", "r²SCAN+U single point with band energies, 3 runs (18 atoms, spin-polarised): from 20 s (8 k-points, bands at 12 k-points) to 31 s (64 k-points, bands at 29 k-points) on 16 vCPUs (AMD EPYC), summing to 78 s.", "r²SCAN+U+SOC single point with band energies, 2 runs (18 atoms, 8 k-points): 2.5 min (bands at 12 k-points) and 9.3 min (with a search for the band edges over many further k-points) on 16 vCPUs (AMD EPYC).", "Together these used 4.6 vCPU-hours."]}}